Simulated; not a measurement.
{"fragment": "Ti(cyclo[CCHCHCHCH])Cl3", "formula": "TiC5H4Cl3", "face": "TiSi(210)", "about": "Part of a network of reactions for the thermal atomic layer deposition of TiSi on itself. The slab was cut from the crystal at rev-vdW-DF2's lattice (a = 6.520, b = 3.632, c = 4.994 Å), and is 8.2 Å thick, with its lowest 56% of atoms held and Si outermost. In rev-vdW-DF2 it had the lowest surface energy of 38 endings of 9 low-index faces that aren't polar, each in its smallest cell, at chemical potentials midway between those of the film's equilibria with its two neighbouring solids. In rev-vdW-DF2's tests of this slab with Cl, CO and an adatom, a finer k-mesh than the energies' moved an energy of adsorption by up to 0.005 eV (0.3%), a wider cell (where the site was the same) by 0.006 eV (0.4%), and more held layers by 0.03 eV (1.6%), where the percentages are of those energies' mean size.", "method": "Plane-wave PAW DFT. rev-vdW-DF2 made the structures and vibrations, from starts that learned potentials proposed, and r²SCAN+rVV10, optB88-vdW and RPBE are single points on those structures. optB88-vdW is close kin to rev-vdW-DF2, so their agreement shows little, and RPBE has no dispersion, so it binds large fragments too weakly. A star marks what is adsorbed. Each fragment is alone in its cell on a clean face, where a film that grows is crowded and rough. Energies are electronic, with no zero-point energy unless they say so. The slab is Ti32Si32, with its lowest 36 atoms held, in a cell of 0.97 nm² by 25 Å, with a dipole correction. Its k-mesh is 2×2 shifted for structures and 3×3 shifted for energies, which are extrapolated from a Gaussian smearing of 0.2 eV. Each energy had a search for lower electronic states. rev-vdW-DF2's also tested for a magnet, and the other methods have spin only where it found one. Free molecules and solids were relaxed in rev-vdW-DF2 too, in cells and meshes of their own, and each method has one cutoff for them and the slab. Atoms count as bonded within 1.22 times the sum of their covalent radii plus 0.1 Å, and hollows of different stacking aren't told apart. Wavenumbers are with the slab held still, so by the reduced mass the stretch of a bond to one of its atoms is too low, by up to about half where that atom is much the lighter.", "search": "The learned potential PET-MAD relaxed 112 starts, which were made by docking it at random sites. It then tried 96 changes to the lowest. Another learned potential relaxed 144 more starts. DFT relaxed 4 of the proposed structures.", "known_errors": ["Against 9 binding energies of H, O and small molecules on Ru, Rh and Ir, derived from measurements, the mean absolute error was 0.33 eV (29% of the mean size) in rev-vdW-DF2, 0.49 (43%) in r²SCAN+rVV10, 0.33 (29%) in optB88-vdW and 0.29 (25%) in RPBE. In rev-vdW-DF2, all of them were too strong. RPBE's error is mostly that of NH₃ and two alkanes, which it binds too weakly or not at all. In rev-vdW-DF2, 7 differences between them of over 0.2 eV (0.61 on average) were 25% off, and 100% had the right sign. So rev-vdW-DF2 missed our pass mark (0.2 eV and 25%, with differences under 50% off and 85% right in sign). Trends between faces are barely tested. No measured case had a halogen, a precursor or a large ligand, or was on Mo or a compound.", "In all 26 whole reactions that were checked against tabulated enthalpies (of metal halides, carbonyls and RuO₄), all four methods put the way from the gaseous precursor to the film too far uphill, by a mean 1.6 to 1.9 eV a molecule (47% to 57% of the mean size). Their spread doesn't show this error, and how it's shared among the steps is unknown.", "A random 75 early fragments were searched again, about three times as hard and from another seed. In rev-vdW-DF2 that found a state over 0.1 eV lower (3% of a mean formation energy) in 6 of them, by at most 0.8 eV. The larger ones among them had had about 50 to 65 starts on PET-MAD, where later ones have 112."], "first_starts_that_became_something_else_on_PET-MAD": {"Ti(cyclo[CCHCHCHCH])Cl2* + Cl*": 28}, "formation_energy_eV": {"reaction": "Ti(solid) + 5 CH4(g) + 3 HCl(g) → Ti(cyclo[CCHCHCHCH])Cl3* + 9.5 H2(g)", "rev-vdW-DF2": -1.02, "r²SCAN+rVV10": -0.46, "optB88-vdW": -1.22, "RPBE": 2.15, "range": "3.37 eV, 278% of their mean size (0.76 eV without RPBE)", "signs": "differ, but only by RPBE's"}, "in_rev-vdW-DF2": {"bonded": "Ti to 2 Si and 3 Ti; C to 1 Si and 1 Ti; C to 2 Ti; C to 1 Ti (×3); Cl to 1 Ti (×3)", "bonds_to_the_slab_Å": {"Ti1–Si(s)": [2.46, 2.77], "Ti1–Ti(s)": [2.94, 3.15, 3.25], "C2–Si(s)": [1.91], "C2–Ti(s)": [2.38], "C3–Ti(s)": [2.35, 2.64], "C5–Ti(s)": [2.41], "C7–Ti(s)": [2.44], "C9–Ti(s)": [2.41], "Cl11–Ti(s)": [2.5], "Cl12–Ti(s)": [2.63], "Cl13–Ti(s)": [2.48]}, "own_bonds_Å": {"C2–C3": 1.45, "C3–C5": 1.43, "C5–C7": 1.42, "C2–C9": 1.45, "C7–C9": 1.41, "Ti1–Cl11": 2.38, "Ti1–Cl12": 2.36, "Ti1–Cl13": 2.37}, "bader_charge_e": -1.74, "bader_charges_e": {"Ti1": 1.45, "C2": -0.84, "C3": -0.25, "C5": -0.13, "C7": -0.11, "C9": -0.13, "Cl11": -0.67, "Cl12": -0.66, "Cl13": -0.65}, "work_function_eV": {"clean": 4.59, "with_it": 4.48}, "d_band_centre_of_the_bonded_atoms_when_clean_eV": 1.04, "largest_move_of_a_slab_atom_Å": 0.39, "wavenumbers_cm-1": "74 92 97 107 127 148 157 163 178 185 199 228 263 273 294 312 334 343 578 616 787 806 821 828 877 889 996 1034 1051 1099 1148 1285 1308 1385 1389 2848 3104 3129 3140", "poses_and_their_eV_above_it_on_the_structures_mesh": [["Ti to 2 Si and 3 Ti; C to 1 Si and 1 Ti; C to 2 Ti; C to 1 Ti (×3); Cl to 1 Ti (×3)", 0.0], ["Ti to 2 Si and 1 Ti; C to 1 Si and 1 Ti; C to 2 Ti; C to 1 Ti (×3); Cl to 1 Ti (×2)", 0.19], ["Ti to 1 Si and 2 Ti; C to 2 Ti; C to 1 Ti (×3); C to 1 Si and 1 Ti; Cl to 1 Ti (×2)", 0.58], ["Ti to 1 Si and 1 Ti; C to 1 Si and 1 Ti; Cl to 1 Ti (×2)", 0.75]], "structure_Å": "Ti1 0.00 0.00 1.53; C2 -2.12 -1.74 1.50; C3 -3.40 -1.05 1.48; H4 -3.54 0.04 1.33; C5 -4.40 -1.91 2.03; H6 -5.44 -1.65 2.21; C7 -3.77 -3.14 2.37; H8 -4.27 -4.00 2.82; C9 -2.40 -3.05 2.05; H10 -1.66 -3.83 2.18; Cl11 -1.26 1.92 2.19; Cl12 1.91 1.30 2.00; Cl13 1.22 -1.94 2.16; Si(s) -0.41 0.22 -0.89; Ti(s) 1.89 1.30 -0.63; Ti(s) 1.38 -1.83 -0.32; Ti(s) -1.02 2.55 -0.21; Si(s) -1.12 -1.92 -0.12; Ti(s) -3.58 -2.82 -0.04; Ti(s) -3.03 0.18 -0.83"}, "notes_on_the_results": {"doubts": ["It is 0.19 eV higher in rev-vdW-DF2 in the lowest pose found with no bond past the usual limit."]}, "run_times": ["a search for a fragment's poses with the learned potential PET-MAD (77 atoms): 797 s on 16 vCPUs (Intel Xeon).", "relaxations with a learned potential, and not DFT (77 atoms): 31 s on one shared H100.", "rev-vdW-DF2 relaxation of a slab, 5 runs (64 to 77 atoms): 52 to 297 s each on 16 vCPUs (AMD EPYC, Intel Xeon).", "rev-vdW-DF2 single point on a slab, with a search for lower electronic states, 3 runs (64 to 77 atoms): 60 to 229 s each on 16 vCPUs (AMD EPYC, Intel Xeon).", "r²SCAN+rVV10 single point on a slab, with a search for lower electronic states, 2 runs (64 to 77 atoms): 246 to 346 s each on 16 vCPUs (Intel Xeon).", "optB88-vdW single point on a slab, with a search for lower electronic states, 2 runs (64 to 77 atoms): 72 to 131 s each on 16 vCPUs (Intel Xeon).", "RPBE single point on a slab, with a search for lower electronic states, 2 runs (64 to 77 atoms): 32 to 54 s each on 16 vCPUs (Intel Xeon).", "rev-vdW-DF2 force constants of an adsorbate by finite differences in the DFT code, 3 runs (77 atoms): 354 to 788 s each on 16 vCPUs (AMD EPYC, Intel Xeon)."]}